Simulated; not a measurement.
{"formula": "La3Cu4Sn4", "space_group": "Immm", "property": "Mössbauer parameters", "of": {"nucleus": "119Sn"}, "method": {"name": "r²SCAN", "program": "dft", "known_error": "In our tests its isomer shifts missed 27 measured ones by 0.12 mm/s on average, and its splittings were typically a quarter off, and too large for tin(II)."}, "notes": ["The parameters are for atoms at rest. Velocities are for the γ ray of 23.87 keV. The splitting has the sign of eQVzz, for the excited level's tabulated quadrupole moment Q of −132 mb (Stone, IAEA, INDC(NDS)-0833, 2021). A site's number counts its element's sites in the structure's order.", "The isomer shift is against CaSnO₃ or SnO₂, from the density at the nucleus by a straight line that is fitted to the measured shifts of 27 sites. How well it ranks similar crystals hasn't been tested.", "Spin–orbit coupling is left out, which can move the gradients at and beside Sn. In our tests it moved some heavy elements' by next to nothing, and Bi's in Bi₂Se₃ by over half.", "Where the asymmetry is near 1, the signs and Vzz's axis say little."], "structure": {"cell": {"a": 4.66, "b": 7.077, "c": 15.28}, "sites": [["La", "2a", 0, 0, 0], ["La", "4j", 0.5, 0, 0.3641], ["Cu", "8l", 0, 0.3218, 0.3351], ["Sn", "4h", 0, 0.1975, 0.5], ["Sn", "4i", 0, 0, 0.2166]], "relaxed_in": "r²SCAN", "starting_structure": "a calculated one from the Alexandria database"}, "values": {"sites": {"Sn1": {"isomer_shift_mm_per_s": 1.85, "quadrupole_splitting_mm_per_s": -0.97, "Vzz_1e21_V_per_m2": 10.6, "asymmetry": 0.82, "Vzz_axis": "along b (towards a neighbouring Sn)"}, "Sn2": {"isomer_shift_mm_per_s": 1.73, "quadrupole_splitting_mm_per_s": -1.01, "Vzz_1e21_V_per_m2": 11.0, "asymmetry": 0.82, "Vzz_axis": "along b"}}, "mean_isomer_shift_mm_per_s": 1.79}, "ground_state": {"method": "r²SCAN", "program": "dft", "energy_above_hull_meV_per_atom": 7, "magnetic_order": "none"}, "notes_on_the_results": {"notes": ["By Löwdin's projections, Sn1's valence shell holds 1.36 s and 3.12 p electrons, of which the p orbital along the axis of Vzz holds 0.90 electrons, and the two across it 1.11 each on average; Sn2's valence shell holds 1.44 s and 3.32 p electrons, of which the p orbital along the axis of Vzz holds 1.05 electrons, and the two across it 1.14 each on average. These counts move charge from anions to cations, so they compare only between sites with like neighbours, and to about 0.03 electron. In our tests such counts followed large changes of a gradient, but not always those of about 10%. In a few test crystals an s electron was worth about +3.6 mm/s of shift, and a p electron −0.4."]}, "run_times": {"this_property": ["r²SCAN single point with electric field gradients, 2 runs (11 atoms): 13 s (432 k-points) and 26 s (960 k-points) on 16 vCPUs (AMD EPYC).", "r²SCAN single point (11 atoms, 432 k-points): 15 s on 16 vCPUs (AMD EPYC).", "Together these used 14 vCPU-minutes."]}}